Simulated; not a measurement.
{"title": "Al dissolved in RhSi", "series": ["Al in silicides, between the sites", "Al in silicides, on a metal's site", "Al in silicides, on a non-metal's site", "Guests in RhSi, between the sites", "Guests in RhSi, on the Rh site", "Guests in RhSi, on the Si site"], "method": "Plane-wave PAW DFT in our DFT code, in a neutral periodic cell of the ideal crystal, of fixed size, at 0 K, with no zero-point energy or spin–orbit coupling. The learned potential PET-OMat-S 1.0 proposed starting structures, and gives none of the values. r²SCAN relaxed them with quicker settings: a 2×2×2 k-mesh, a smearing of 0.2 eV, coarser grids, larger cores for a host's late metals, and plane waves that fade out around 390 eV. r²SCAN's energies are single points at those structures, on a 6×6×5 mesh (interpolated from a coarser one) with that cutoff at 450 eV and a search for lower electronic and magnetic states, and are extrapolated from a smearing of 0.1 eV to none. PBEsol, RPBE and optB86b-vdW gave single points on the coarse mesh, with spin only where r²SCAN has moments and with those structures stretched to each one's own lattice, and take r²SCAN's correction for the mesh.", "definitions": "A solution energy is that of putting one guest atom in the crystal, and is positive where that costs energy. The guest comes from face-centred cubic Al. A removed host atom goes to a reservoir at either of two limits. Each is where the host meets that pure element (face-centred cubic Rh; diamond-cubic Si) or, if that comes first, where the other element's vacancies cost nothing. Each method has its own limits, which are named as in r²SCAN. These are outer bounds, which ignore antisites, the host's other compounds and any that the guest would form. A relaxation volume is by how much the defect would swell the crystal at a fixed shape (which the bulk modulus also assumes), from the cell's pressure. The strain energy is roughly what that swelling would take off the solution energy, and hasn't been taken off. A route's highest saddle includes the making of any vacancy, and so is its activation energy in equilibrium, along its easiest direction. Routes and sites that aren't listed aren't compared, and may be lower.", "known_errors": "These solution energies haven't been checked against measurements. Interstitials' barriers in compounds haven't been checked against measurements. In compounds, activation energies were on average 51% off the measured ones, and 9 of 10 were too high. That misses our mark for the values. In tests, a final mesh 1.6 times as dense moved 9 solution energies by 0.03 eV on average (0.9% of their size, and 0.06 eV at most). Cells of twice the size moved 15 solution energies by 0.05 eV on average (1.4% of their size, and 0.19 eV at most). VASP in our DFT code's place moved 9 solution energies by 0.01 eV on average (0.3% of their size, and 0.03 eV at most).", "host": {"name": "RhSi", "structure": "MnP type", "space_group": "Pnma (62)", "r²SCAN lattice constants, Å": [5.545, 3.092, 6.376], "r²SCAN bulk modulus, GPa": 218, "supercell": "96 sites, at least 11.26 Å from their images", "formation energy, eV per atom": {"r²SCAN": -0.85, "PBEsol": -0.88, "RPBE": -0.79, "optB86b-vdW": -0.78}, "r²SCAN mean Bader charges, e": {"Rh": -0.81, "Si": 0.81}, "r²SCAN chemical potentials, in eV from the pure elements'": {"Rh-rich": {"Rh": 0.0, "Si": -1.69}, "Si-rich": {"Rh": -1.69, "Si": 0.0}}}, "sites": {"on the Rh site": {"solution energy, eV": {"against pure Rh": {"r²SCAN": 1.74, "PBEsol": 1.75, "RPBE": 1.6, "optB86b-vdW": 1.59}, "Rh-rich": {"r²SCAN": 1.74, "PBEsol": 1.75, "RPBE": 1.6, "optB86b-vdW": 1.59}, "Si-rich": {"r²SCAN": 0.05, "PBEsol": -0.02, "RPBE": 0.02, "optB86b-vdW": 0.02}}, "agreement": "r²SCAN, PBEsol, RPBE and optB86b-vdW put its value against pure Rh from 1.59 to 1.75 eV, a spread of 9% of r²SCAN's value.", "in r²SCAN": {"guest's nearest atoms' distances, Å": {"Si": [2.5, 2.57, 2.57, 2.61, 2.61, 2.68], "Rh": [2.71, 2.77, 2.78, 2.82, 3.08, 3.09]}, "guest's Bader charge, e": 2.09, "guest's Bader volume, Å³": 5.4, "guest's moment, μB": 0.0, "relaxation volume, Å³": 3.3, "those distances in the perfect crystal, Å": {"Si": [2.41, 2.41, 2.42, 2.47, 2.51, 2.51], "Rh": [2.84, 2.84, 3.01, 3.01, 3.09, 3.09]}, "guest's distance from the site, Å": 0.17, "largest move of a host atom, Å": 0.17, "strain energy of the fixed cell, eV": 0.01, "atoms around the guest (x y z from it, Å)": "Si -1.92 0.00 -1.60; Si 1.80 1.66 -0.80; Si 1.80 -1.66 -0.80; Si -1.09 -1.59 1.75; Si -1.09 1.59 1.75; Si 0.98 0.00 2.49; Rh 2.61 0.00 0.71; Rh -0.06 1.49 -2.34; Rh -0.06 -1.49 -2.34; Rh -2.71 0.00 0.76; Rh -0.03 3.08 0.18; Rh -0.03 -3.08 0.18"}}, "on the Si site": {"solution energy, eV": {"against pure Si": {"r²SCAN": 0.16, "PBEsol": 0.32, "RPBE": 0.15, "optB86b-vdW": 0.13}, "Rh-rich": {"r²SCAN": -1.53, "PBEsol": -1.45, "RPBE": -1.43, "optB86b-vdW": -1.44}, "Si-rich": {"r²SCAN": 0.16, "PBEsol": 0.32, "RPBE": 0.15, "optB86b-vdW": 0.13}}, "agreement": "r²SCAN, PBEsol, RPBE and optB86b-vdW put its value against pure Si from 0.13 to 0.32 eV, a spread of 119% of r²SCAN's value.", "in r²SCAN": {"guest's nearest atoms' distances, Å": {"Rh": [2.46, 2.48, 2.48, 2.53, 2.55, 2.55], "Si": [2.67, 2.67, 3.06, 3.06]}, "guest's Bader charge, e": 2.06, "guest's Bader volume, Å³": 5.3, "guest's moment, μB": 0.0, "relaxation volume, Å³": 1.7, "those distances in the perfect crystal, Å": {"Rh": [2.41, 2.41, 2.42, 2.47, 2.51, 2.51], "Si": [2.66, 2.66, 3.09, 3.09]}, "guest's distance from the site, Å": 0.02, "largest move of a host atom, Å": 0.06, "strain energy of the fixed cell, eV": 0.0, "atoms around the guest (x y z from it, Å)": "Rh 1.79 0.00 -1.69; Rh -1.08 1.58 1.58; Rh -1.08 -1.58 1.58; Rh -1.04 0.00 -2.30; Rh 1.74 -1.60 0.95; Rh 1.74 1.60 0.95; Si -2.07 1.53 -0.71; Si -2.07 -1.53 -0.71; Si -0.02 3.06 0.00; Si -0.02 -3.06 0.00"}}, "added, as an interstitial": {"solution energy, eV": {"r²SCAN": 1.86, "PBEsol": 2.12, "RPBE": 1.81, "optB86b-vdW": 1.89}, "agreement": "r²SCAN, PBEsol, RPBE and optB86b-vdW put it from 1.81 to 2.12 eV, a spread of 17% of r²SCAN's value.", "in r²SCAN": {"form": "The guest is on a site of Si, 0.2 Å from its centre. An atom of Si (2.4 Å from the guest) lies off the sites, 2.27 Å from an atom of Si.", "guest's nearest atoms' distances, Å": {"Si": [2.38, 2.59, 2.59], "Rh": [2.39, 2.41, 2.63, 2.63, 2.7, 2.7]}, "guest's Bader charge, e": 2.12, "guest's Bader volume, Å³": 5.0, "guest's moment, μB": 0.0, "relaxation volume, Å³": 16.6, "atoms around the guest (x y z from it, Å)": "Si 0.51 0.00 2.33; Rh -0.99 0.00 -2.17; Rh 1.88 0.00 -1.52; Si -2.01 -1.54 -0.55; Si -2.01 1.54 -0.55; Rh -0.97 1.72 1.74; Rh -0.97 -1.72 1.74; Rh 1.80 -1.63 1.17; Rh 1.80 1.63 1.17; Si 0.07 3.14 0.16; Si 0.07 -3.14 0.16; Si 0.79 1.51 -3.04; Si 0.79 -1.51 -3.04", "strain energy of the fixed cell, eV": 0.14}}}, "compared": {"Rh-rich": {"lowest of these sites": {"r²SCAN": "Si site", "PBEsol": "Si site", "RPBE": "Si site", "optB86b-vdW": "Si site"}, "each route's highest saddle over the guest on its lowest site, eV": {"as an interstitial": {"r²SCAN": 3.72, "PBEsol": 3.88, "RPBE": 3.52, "optB86b-vdW": 3.61}, "by Si vacancies": {"r²SCAN": 2.22, "PBEsol": 2.39, "RPBE": 2.0, "optB86b-vdW": 2.31}}, "lowest of these routes": {"r²SCAN": "by Si vacancies", "PBEsol": "by Si vacancies", "RPBE": "by Si vacancies", "optB86b-vdW": "by Si vacancies"}}, "Si-rich": {"lowest of these sites": {"r²SCAN": "Rh site", "PBEsol": "Rh site", "RPBE": "Rh site", "optB86b-vdW": "Rh site"}, "each route's highest saddle over the guest on its lowest site, eV": {"as an interstitial": {"r²SCAN": 2.14, "PBEsol": 2.45, "RPBE": 2.06, "optB86b-vdW": 2.15}, "by Si vacancies": {"r²SCAN": 4.03, "PBEsol": 4.5, "RPBE": 3.7, "optB86b-vdW": 4.0}}, "lowest of these routes": {"r²SCAN": "as an interstitial", "PBEsol": "as an interstitial", "RPBE": "as an interstitial", "optB86b-vdW": "as an interstitial"}}}, "run_times": ["r²SCAN relaxation of the perfect supercell, in our DFT code (96 atoms): 36 s on 16 vCPUs (AMD EPYC).", "r²SCAN single points at the full cutoff, on the fine mesh with a search for lower electronic states, and on the coarse mesh, in our DFT code, 11 runs (96 to 97 atoms): 26 to 69 s each on one H100.", "single points in PBEsol, RPBE, optB86b-vdW, in our DFT code, 4 runs (96 to 97 atoms): 8 to 42 s each on one H100.", "relaxations of a reference crystal or molecule in each functional, in our DFT code, 8 runs (1 to 8 atoms): 5 to 69 s each on 8 vCPUs (AMD EPYC).", "a search for single sites' forms with the learned potential PET-OMat-S 1.0, which only proposes structures, 2 runs (96 atoms): 46 to 50 s each on 4 vCPUs (AMD EPYC).", "r²SCAN relaxations of one site, in our DFT code, 2 runs (96 atoms): 37 to 39 s each on 8 vCPUs (AMD EPYC 9755).", "a search for forms and paths with the learned potential PET-OMat-S 1.0, which only proposes structures (97 atoms): 733 s on 8 vCPUs (Intel Xeon).", "a stretch of the search for the lowest path, which is many r²SCAN relaxations and elastic bands, in our DFT code (97 atoms): 186 s on one H100."]}